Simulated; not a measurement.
{"formula": "Li2MnN2", "space_group": "P-3m1", "property": "magnetic ground state among collinear orders", "method": {"name": "r²SCAN", "program": "dft", "known_error": "On insulators without a U in our tests, it told rightly whether a magnet has a net moment or is an antiferromagnet in 124 of 135, missed measured ordered moments by 0.4 μB on average, and gave an order to 9 of 22 that really have none. Its competing phases and elements may have used any of our builds. Put on one zero, their energies agreed within 0.13 meV per atom in nine of ten, but about one magnetic run in fifty ended in another state."}, "notes": ["The moments are spins alone, and a site's is that within a sphere whose radius is about 0.4 of its atom's shortest bond."], "caution": "Some of these results are doubtful; see the notes after them.", "structure": {"cell": {"a": 2.987, "c": 5.325}, "sites": [["Li", "2d", "1/3", "2/3", 0.3599], ["Mn", "1a", 0, 0, 0], ["N", "2d", "1/3", "2/3", 0.7961]], "relaxed_in": "r²SCAN", "starting_structure": "a calculated one from the Materials Project"}, "values": {"magnetic_order": "antiferromagnetic", "kind_of_order_is_decided_in_this_method": true, "net_moment_μB_per_formula_unit": 0.0, "site_moments_μB": {"Mn": [2.59, -2.59]}, "list_of_orders": [{"order": "the ground state's order (spins opposed in 2/3 of the Mn–Mn pairs at 3.00 Å, 1/3 at 5.20 Å and all at 5.30 Å)", "energy_meV_per_magnetic_atom": -5.2}, {"order": "spins opposed in 2/3 of the Mn–Mn pairs at 3.00 Å, 1/3 at 5.20 Å and half at 5.30 Å", "energy_meV_per_magnetic_atom": -5.1}, {"order": "spins opposed in 2/3 of the Mn–Mn pairs at 3.00 Å, 1/3 at 5.20 Å and none at 5.30 Å", "energy_meV_per_magnetic_atom": -4.9}, {"order": "spins opposed in none of the Mn–Mn pairs at 3.00 Å, none at 5.20 Å and all at 5.30 Å", "energy_meV_per_magnetic_atom": -1.9}, {"order": "parallel spins", "energy_meV_per_magnetic_atom": 0}]}, "ground_state": {"method": "r²SCAN", "program": "dft", "energy_above_hull_meV_per_atom": 0}, "notes_on_the_results": {"notes": ["By their coarse meshes of k-points, the list's energies can be several meV off.", "Spins are opposed in 2/3 of the Mn–Mn pairs at 2.99 Å.", "This is the lowest state found from eight collinear starts. The list's distances and energies, per Mn, are from rougher runs with fewer k-points, on the structure relaxed from parallel spins. With the two compared states relaxed and with the full k-points, this state lies 8.1 meV per Mn below parallel spins. The list leaves out further states, from +12.3 up.", "By our own fit to the orders' energies, the couplings compete. So a non-collinear order, which this search leaves out, is likely to be lower.", "In its magnetic order, a distortion shifts atoms by up to 0.01 Å, which is averaged out in the structure that is given.", "Without a U, the gap in r²SCAN of a compound with moments on an open d shell can be several times too narrow."]}}